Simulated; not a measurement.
{"formula": "C10H12N2NiO6S2", "space_group": "P-1", "property": "refractive index and optical absorption", "method": {"name": "r²SCAN+rVV10 by independent particles, moved to HSE06's gap, without excitons, local fields, phonons or spin–orbit coupling", "program": "dft", "known_error": "We have no test on magnets, and in our tests on 54 other crystals with direct gaps over 1.2 eV, it missed the refractive index measured below the gap by 3% on average."}, "notes": ["In a magnet one shift for all transitions is crude, and those within an ion's own shell, which colour many such crystals, are missing. Local fields would lower the index and the absorption most for light polarised perpendicular to its chains.", "The onsets share the error of HSE06's gap. In our tests on 44 magnetic insulators of 3d metals, HSE06 missed the measured gap, mostly an edge of absorption, by 0.7 eV on average, and was usually too wide.", "Coordinates of k are in the reciprocal axes of the conventional cell.", "The remaining notes are on the crystal's structure and ground state.", "Without a U, the gap in r²SCAN+rVV10 of a compound with moments on an open d shell can be several times too narrow.", "r²SCAN+rVV10 can choose the wrong magnetic order, or give one to a crystal that really has none."], "caution": "The crystal's structure or ground state is in some doubt; see the notes after the results.", "values": {"refractive_index_at_long_wavelengths": 1.81, "electronic_permittivity": 3.28, "refractive_index_at_589_nm": 1.85, "refractive_index_at_589_nm_by_polarisation": {"at 23° from b": 1.66, "at 24° from a": 1.88, "at 27° from c": 2.0}, "birefringence_at_long_wavelengths": 0.302, "birefringence_at_589_nm": 0.34, "abbe_number": 27, "onset_of_direct_absorption_at_1_per_μm_eV": 3.87, "onset_above_band_gap_eV": 0.07, "onset_of_direct_absorption_at_10_per_μm_eV": 4.65, "direct_absorption_at_589_nm_per_μm": 0, "efficiency_of_an_ideal_solar_cell_0.5_μm_thick_by_direct_absorption_percent": 0.1}, "structure": {"cell": {"a": 6.172, "b": 7.17, "c": 7.732, "alpha": 98.83, "beta": 92.27, "gamma": 113.06}, "sites": [["N", "2i", 0.0356, 0.8662, 0.7544], ["H", "2i", 0.2929, 0.3343, 0.6398], ["H", "2i", 0.3128, 0.2063, 0.3224], ["H", "2i", 0.3182, 0.3798, 0.0724], ["H", "2i", 0.3879, 0.9211, 0.8134], ["H", "2i", 0.4389, 0.7995, 0.5007], ["H", "2i", 0.4397, 0.2778, 0.9324], ["Ni", "1a", 0, 0, 0], ["C", "2i", 0.0801, 0.7304, 0.4087], ["C", "2i", 0.1373, 0.2773, 0.544], ["C", "2i", 0.1504, 0.2069, 0.3693], ["C", "2i", 0.2426, 0.8653, 0.709], ["C", "2i", 0.271, 0.7981, 0.5368], ["O", "2i", 0.1905, 0.862, 0.1181], ["O", "2i", 0.3217, 0.248, 0.0168], ["O", "2i", 0.3265, 0.6049, 0.1939], ["S", "2i", 0.1104, 0.6554, 0.1785]], "relaxed_in": "r²SCAN+rVV10", "starting_structure": "a measured one from the Crystallography Open Database"}, "ground_state": {"method": "r²SCAN+rVV10", "program": "dft", "energy_above_hull_meV_per_atom": 250, "magnetic_order": "ferromagnetic", "kind_of_order_is_decided_in_this_method": false}, "notes_on_the_results": {"notes": ["Every transition is moved up by 1.23 eV, which makes the least direct gap 3.84 eV, as in HSE06. The band gap in HSE06 is 3.80 eV, and without phonons nothing is absorbed between the two.", "The transition across r²SCAN+rVV10's least direct gap, at a point near k = (0.13, −0.5, 0.51), is weak: its Kane energy 2|p|²/m is 0.07 eV, as a mean over polarisations. The first transition at that point whose mean Kane energy is 1 eV or more lies 1.84 eV higher.", "Some polarisation reaches 1 per μm at 3.84 eV, and at 4.28 eV all of them do, a spread of 0.44 eV. The first polarisation lies at 46° from b and the last at 17° from b, 60° apart.", "Up to 11 eV, the mean ε₂, smoothed, has peaks of 0.76 at 4.7 eV and 4.5 at 6.5 eV.", "The remaining notes are on the crystal's structure and ground state.", "Its volume ends 7% smaller than in the measured structure from which it began. The calculation leaves out thermal and zero-point expansion.", "The magnetic order is undecided, since the lowest states are too close to rank with confidence.", "The gap depends on the order: in r²SCAN+rVV10 and on the same k-points, another state, with opposed spins and no net moment, has a gap that is 0.07 eV wider."]}, "run_times": {"this_property": ["HSE06 single point with band energies (33 atoms, 36 k-points, bands at 8 k-points, spin-polarised): 70 s on 16 vCPUs (AMD EPYC).", "r²SCAN+rVV10 single point with independent-particle optics, 2 runs (33 atoms, 144 k-points, spin-polarised): 1.7 min (1 k-point for the optics, 51 empty bands) and 16 min (83 empty bands) on 16 vCPUs (AMD EPYC).", "Together these used 5.1 vCPU-hours."]}}